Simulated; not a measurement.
{"formula": "GdPd3", "space_group": "Pm-3m", "property": "relaxed structure and ground state", "method": {"name": "r²SCAN", "program": "dft", "in_general": "The crystal is relaxed with density functional theory in a plane-wave PAW code, using r²SCAN, a meta-GGA functional, with spin. DFT starts from a learned potential's guess (PET-MAD or PET-OMat) where that lies near the starting structure, and from the starting structure too where the guess goes far. A few collinear magnetic orders are tried wherever a moment survives, and the relaxation keeps the starting symmetry unless such an order lowers it. All this is at 0 K, for perfectly ordered crystals, without zero-point energy, spin–orbit coupling, a Hubbard U or long-range dispersion forces."}, "caution": "Some of these results are doubtful; see the notes after them.", "values": {"volume_Å3_per_atom": 17.42, "density_g_per_cm3": 11.36, "formation_energy_eV_per_atom": -0.852, "cohesive_energy_eV_per_atom": 4.93, "band_gap_eV": 0.0, "magnetic_order": "antiferromagnetic", "net_spin_moment_μB_per_formula_unit": 0.0, "largest_atomic_spin_moment_μB": 7.02}, "structure": {"cell": {"a": 4.115}, "sites": [["Gd", "1a", 0, 0, 0], ["Pd", "3c", 0, 0.5, 0.5]], "relaxed_in": "r²SCAN", "starting_structure": "a measured one from the Crystallography Open Database", "before_relaxation": {"space_group": "Pm-3m", "cell": {"a": 4.08}, "sites": [["Gd", "1a", 0, 0, 0], ["Pd", "3c", 0, 0.5, 0.5]]}}, "measured": ["Measured at an unlisted temperature: a = 4.080 Å (Pramana, Journal of Physics 22, 329, 1984; COD 1522422). The relaxed volume is 2.6% larger."], "notes_on_the_results": {"notes": ["Relaxed GdPd₃: space group Pm-3m, 4 atoms in the primitive cell, 17.42 Å³ per atom, 11.36 g/cm³", "Neighbours: Gd has 12 Pd at 2.91 Å [cuboctahedron]. Pd has 4 Gd at 2.91 Å and 8 Pd at 2.91 Å [cuboctahedron].", "Formation energy: −0.852 eV per atom, from ferromagnetic hcp Gd (space group P6_3/mmc) and fcc Pd (space group Fm-3m, ferromagnetic in r²SCAN, unlike the real metal; the moments lower it by about 10 meV per atom).", "Magnetism: undecided, since the lowest states are too close to rank with confidence. One has a net moment of 7.1 μB per formula unit, and the results here are for another, which is antiferromagnetic, with no net moment. Spins are opposed in 2/3 of the Gd–Gd pairs at 4.11 Å and in 2/3 at 5.82 Å. The spins form alternating (110) layers, 2.9 Å apart. The moments within atomic spheres, whose radii are about 0.4 of each atom's shortest bond and so grow with it, are Gd ±7.02 μB.", "This is the lowest state found from four collinear starts. On the structure relaxed from parallel spins, rougher runs with fewer k-points give the states these energies in meV per Gd, by the share of Gd–Gd pairs that are opposed: parallel, 0; this order (2/3 at 4.11 Å), +1.5; all at 4.11 Å, +1.8; 1/3 at 4.11 Å, +6.3. With the full k-points, and relaxed only where that promised a gain, this state lies 0.5 meV per Gd below parallel spins. Relaxing this order promised next to no gain, so its structure is the one to which the parallel start relaxed.", "Band gap (r²SCAN): none, so it is a metal. Its electrons could fill whole bands, but these overlap the next by at least 1.57 eV. The density of states at the Fermi level, averaged over about 0.1 eV, is 0.26 per eV per atom."]}, "run_times": {"this_calculation": ["r²SCAN single point, 6 runs (spin-polarised): from 4 s (4 atoms, 500 k-points, light settings) to 9 s (8 atoms, 250 k-points, light settings) on 4 vCPUs (AMD EPYC), summing to 41 s.", "r²SCAN single point (8 atoms, 1,728 k-points, spin-polarised): 31 s on 16 vCPUs (Intel Xeon).", "r²SCAN relaxation (4 atoms, 9×9×9 k-mesh, spin-polarised, 5 steps): 9 s on 4 vCPUs (AMD EPYC).", "r²SCAN relaxation (4 atoms, 3,456 k-points, spin-polarised, 5 steps): 8 s on 16 vCPUs (AMD EPYC).", "r²SCAN single point with band energies (8 atoms, 1,728 k-points, bands at 163 k-points, spin-polarised): 16 s on 16 vCPUs (AMD EPYC).", "Together these used 18 vCPU-minutes."]}}